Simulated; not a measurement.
{"formula": "AlN", "space_group": "Fm-3m", "property": "spin–orbit splittings at the band edges", "method": {"name": "r²SCAN with spin–orbit coupling", "program": "dft", "known_error": "In our tests on 11 semiconductors with no atom heavier than tellurium, r²SCAN's split-off energies were typically 5% under the measured ones (in Carrier and Wei, arXiv:cond-mat/0403409), while its gaps are usually too narrow, and its spin splittings have had only one test against measurement (Sakano et al., arXiv:1205.3005)."}, "notes": ["The bands, and so the gap, were made self-consistent with spin–orbit coupling, with no atom moved.", "The crystal has an inversion, which with time reversal keeps every level twofold, so no band's spins are split.", "The remaining notes are on the crystal's structure and ground state.", "A real form can lie above another if it is made at high pressure or temperature. DFT can also misrank two forms, as r²SCAN puts rutile above anatase, and hcp Co above bcc.", "The gap in r²SCAN is typically 20 to 30% too narrow, by our tests."], "caution": "The crystal's structure or ground state is in some doubt; see the notes after the results.", "structure": {"cell": {"a": 4.038}, "sites": [["Al", "4a", 0, 0, 0], ["N", "4b", 0.5, 0.5, 0.5]], "relaxed_in": "r²SCAN", "starting_structure": "a calculated one from the Materials Project"}, "values": {"r²SCAN_gap_without_the_coupling_eV": 5.52, "r²SCAN_gap_with_the_coupling_eV": 5.51, "valence_top_at": "Γ", "conduction_bottom_at": "X", "valence_split_off_energy_eV": 0.024, "valence_spin_splitting_meV": 0, "valence_spin_splitting_coefficient_α_eV_Å": 0, "conduction_spin_splitting_meV": 0, "conduction_spin_splitting_coefficient_α_eV_Å": 0}, "measured": ["Measured on AlN (wurtzite, P63mc): band gap 6.02 eV (298 K).", "Measured on AlN (wurtzite, P63mc): band gap 6.23 eV (direct).", "Measured on AlN (P63mc): band gap 5.9 eV."], "ground_state": {"method": "r²SCAN", "program": "dft", "energy_above_hull_meV_per_atom": 168, "magnetic_order": "none"}, "notes_on_the_results": {"notes": ["Without the coupling, the valence edge at Γ is a threefold level. With it, the edge there is fourfold, counting spins, and a twofold level lies 24 meV lower, which is the split-off energy.", "Without the coupling, the conduction edge isn't a threefold level that lies clear of the other bands, so it gets no split-off energy.", "The remaining notes are on the crystal's structure and ground state.", "The crystal lies 168 meV per atom above another structure of this formula, a measured one (COD 9008860) in space group P6_3mc."]}, "run_times": {"this_property": ["r²SCAN+SOC single point with band energies (2 atoms, 8×8×8 k-mesh, with a search for the band edges): 3 s on 4 vCPUs (Intel Xeon)."]}}